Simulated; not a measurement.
{"formula": "Sc3AgGa3", "space_group": "C2/m", "property": "Bader charges", "method": {"name": "r²SCAN, with Bader's analysis of the density", "program": "our DFT code", "known_error": "In our tests on over 100 crystals, our DFT code's and VASP's mean charges of an element differed by 0.01 e in the median, and by about 0.3 e at most, in perchlorates, where our DFT code's match a calculation with all the electrons."}, "notes": ["Sites are numbered by element in the order of the structure's list, and are given only where an element's atoms differ by 0.05 e or more.", "A Bader charge is not an oxidation state: in a salt it's usually smaller, and in an alloy it also counts how the atoms share the space.", "Our own script averages the atoms' charges, and gives any maximum of the density on a bond between two like atoms of a non-metal or metalloid to those atoms.", "Electrons between the atoms, as in an electride, count as an atom's unless the density has a maximum there."], "caution": "The crystal's structure or ground state is in some doubt; see the notes after the results.", "values": {"mean_charges_e": {"Sc": 1.52, "Ag": -1.0, "Ga": -1.19}, "charges_of_unlike_sites_e": {"Ga1": -0.59, "Ga2": -1.55, "Ga3": -1.42}, "mean_basin_volumes_Å3": {"Sc": 12.7, "Ag": 23.0, "Ga": 25.0}}, "structure": {"cell": {"a": 10.271, "b": 4.203, "c": 13.344, "beta": 109.17}, "sites": [["Sc", "4i", 0.0274, 0, 0.378], ["Sc", "4i", 0.1037, 0, 0.924], ["Sc", "4i", 0.2282, 0, 0.2205], ["Ag", "4i", 0.2625, 0, 0.6054], ["Ga", "4i", 0.3774, 0, 0.4469], ["Ga", "4i", 0.3863, 0, 0.9257], ["Ga", "4i", 0.486, 0, 0.7727]], "relaxed_in": "r²SCAN", "starting_structure": "a calculated one from the Alexandria database"}, "ground_state": {"method": "r²SCAN", "program": "our DFT code", "energy_above_hull_meV_per_atom": 28, "magnetic_order": "ferromagnetic", "kind_of_order_is_decided_in_this_method": false}, "notes_on_the_results": {"notes": ["The remaining notes are on the crystal's structure and ground state.", "The magnetic order is undecided, since the lowest states are too close to rank with confidence. DFT often gives a metal weak moments that the real one lacks, so this one's may not be real."]}, "run_times": {"this_property": ["Our DFT code, r²SCAN single point with Bader charges (14 atoms, 400 k-points, spin-polarised): 1.7 min on 16 vCPUs (AMD EPYC)."]}}